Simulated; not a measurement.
{"fragment": "RhF3", "formula": "RhF3", "covered_by": "Cl*, 3 in the cell, or 3.0 a nm²", "face": "RhAl(110)", "about": "Part of a network of reactions for the thermal atomic layer deposition of RhAl on itself. The slab was cut from the crystal at rev-vdW-DF2's lattice (a = 2.990 Å), and is 6.4 Å thick, with its lowest 50% of atoms held and Al and Rh outermost. In rev-vdW-DF2 it had the lowest surface energy of 8 endings of 5 low-index faces that aren't polar, each in its smallest cell, at chemical potentials midway between those of the film's equilibria with its two neighbouring solids. In rev-vdW-DF2's tests of this slab with Cl, CO and an adatom, a finer k-mesh than the energies' moved an energy of adsorption by up to 0.04 eV (2.3%), a wider cell (where the site was the same) by 0.009 eV (0.5%), and more held layers by 0.06 eV (3.7%), where the percentages are of those energies' mean size.", "method": "Plane-wave PAW DFT in our DFT code. rev-vdW-DF2 made the structures and vibrations, from starts that learned potentials proposed, and r²SCAN+rVV10, optB88-vdW and RPBE are single points on those structures. optB88-vdW is close kin to rev-vdW-DF2, so their agreement shows little. RPBE has no dispersion, so it binds large fragments too weakly, to the slab and to each other. A star marks what is adsorbed. Energies are electronic, with no zero-point energy unless they say so. PET-MAD ran with D3 dispersion. The slab is Al32Rh32, with its lowest 32 atoms held, in a cell of 1.01 nm² by 22.5 Å, with a dipole correction. Its k-mesh is 2×2 shifted for structures and 3×3 for energies, which are extrapolated from a Gaussian smearing of 0.2 eV. Each energy had a search for lower electronic states. rev-vdW-DF2's also tested for a magnet, and the other methods have spin only where it found one. In a bond or a structure the slab's atoms are marked (s) and the layer's (l), and z is from the slab's highest atom under the layer alone. Atoms count as bonded within 1.22 times the sum of their covalent radii plus 0.1 Å, and hollows of different stacking aren't told apart. Wavenumbers are with the slab held still, so by the reduced mass the stretch of a bond to one of its atoms is too low, by up to about half where that atom is much the lighter. The layer is held still too, so the stretch of a heavy atom's bond to one of its light atoms can be several times too low. The layer's copies are spectators, and whatever the equation names is added to them. Every structure has that same count, which stay whole on the slab but are arranged anew, and its energy is taken against the layer alone, as its own search arranged it, which needn't be the lowest way. What is added can squeeze the spectators into the rest of a small cell, which can cost more than on a wide face at this coverage. Only a metal atom that is added, bare or in a complex, may bond to spectators, and not if one of its ligands is their like. Any other bond to one counts as another species, and so as another step. Whether such a layer would form, or last at a process's temperature, isn't tested here.", "the_layer_alone_in_rev-vdW-DF2": {"copies_by_their_bonds": {"Cl to 1 Al and 2 Rh": 3}}, "known_errors": ["Against 9 binding energies of H, O and small molecules on Ru, Rh and Ir, derived from measurements, the mean absolute error was 0.33 eV (29% of the mean size) in rev-vdW-DF2, 0.49 (43%) in r²SCAN+rVV10, 0.33 (29%) in optB88-vdW and 0.29 (25%) in RPBE. In rev-vdW-DF2, all of them were too strong. RPBE's error is mostly that of NH₃ and two alkanes, which it binds too weakly or not at all. In rev-vdW-DF2, 7 differences between them of over 0.2 eV (0.61 on average) were 25% off, and 100% had the right sign. So rev-vdW-DF2 missed our pass mark (0.2 eV and 25%, with differences under 50% off and 85% right in sign). Trends between faces are barely tested. No measured case had a halogen, a precursor or a large ligand, or was on Mo or a compound.", "In all 26 whole reactions that were checked against tabulated enthalpies (of metal halides, carbonyls and RuO₄), all four methods put the way from the gaseous precursor to the film too far uphill, by a mean 1.6 to 1.9 eV a molecule (47% to 57% of the mean size). Their spread doesn't show this error, and how it's shared among the steps is unknown.", "That check is of clean faces. Among spectators only two values were checked, water's binding among O on Ru and CO's barrier to burning among O on Rh (with 0.44 of a layer, against the measured 0.5), and the mean absolute error was 0.18 eV (20% of the mean size) in rev-vdW-DF2, 0.33 (37%) in r²SCAN+rVV10, 0.18 (21%) in optB88-vdW and 0.27 (30%) in RPBE. These are too few for a pass.", "A lower arrangement may exist. A fragment that is no step's reactant has seldom had such a start.", "Of 161 random states and tops on covered faces, a search twice as long from another seed found one lower by over 0.1 eV for 29 (18%), by 1.12 eV at most, and only a higher one for 25. It found one for 1 of the 2 that had none.", "In 14 random cases with no spin in the narrower cells, VASP's r²SCAN+rVV10 gave the saddles' heights over their two ends within 0.008 eV of this program's on average (1.0% of their mean size), and 0.04 eV at worst."], "search": "The learned potential PET-MAD relaxed 72 starts, and then 32 changes to the lowest. Some were set aside, as it broke up (30 starts). Another learned potential relaxed the lowest again. DFT relaxed 5 of the proposed structures.", "reaction": "RhF3(g) → RhF3*", "its_energy_eV": {"covered": {"rev-vdW-DF2": -5.74, "r²SCAN+rVV10": -5.95, "optB88-vdW": -5.99, "RPBE": -4.39, "range": "1.60 eV, 29% of their mean size (0.25 eV without RPBE)", "signs": "agree"}}, "in_rev-vdW-DF2": {"bonded": "Rh to 2 Al and 1 Rh; F to 1 Al (×3); Rh to a spectator's Cl", "bonds_to_the_slab_Å": {"Rh1–Rh(s)": [2.54], "Rh1–Al(s)": [3.1, 3.1], "F2–Al(s)": [1.83], "F3–Al(s)": [1.81], "F4–Al(s)": [1.83]}, "own_bonds_Å": {"Rh1–F2": 2.11, "Rh1–F3": 2.11, "Rh1–F4": 2.06}, "bader_charge_e": -1.57, "bader_charges_e": {"Rh1": 0.8, "F2": -0.79, "F3": -0.8, "F4": -0.78}, "work_function_eV": {"the_layer_alone": 5.12, "with_it": 5.36}, "to_the_nearest_spectators_Å": ["Rh1–Cl(l) 2.27", "F3–Cl(l) 3.47", "F4–Cl(l) 3.51"], "structure_Å": "Rh1 0.00 0.00 2.15; F2 -0.64 2.01 2.07; F3 2.05 0.48 1.96; F4 0.64 -1.95 1.99; Al(s) 2.39 0.26 0.19; Al(s) 0.79 -2.27 0.19; Rh(s) -0.13 0.16 -0.38; Al(s) -0.90 2.51 0.32; Cl(l) -2.14 -0.74 2.16; Cl(l) 4.90 -1.49 1.82; Cl(l) 0.08 -5.41 1.84"}, "notes": ["So that value says nothing of the layer's effect, and isn't given."], "run_times": ["a search for a fragment's layers with the learned potential PET-MAD (80 atoms): 2,173 s on 16 vCPUs (AMD EPYC).", "anneals by molecular dynamics, and relaxations with a learned potential, and not DFT (67 atoms): 84 s on one shared H100.", "relaxations with a learned potential, and not DFT, 2 runs (67 to 71 atoms): 1 to 3 s each on one shared H100.", "rev-vdW-DF2 relaxation of a slab in our DFT code, 10 runs (67 to 71 atoms): 34 to 129 s each on 16 vCPUs (AMD EPYC, Intel Xeon).", "rev-vdW-DF2 single point on a slab in our DFT code, with a search for lower electronic states, 3 runs (67 to 71 atoms): 15 to 220 s each on 16 vCPUs (AMD EPYC).", "a search for a fragment's poses with the learned potential PET-MAD (68 atoms): 336 s on 16 vCPUs (AMD EPYC).", "a search for a fragment's poses among spectators with the learned potential PET-MAD (71 atoms): 247 s on 16 vCPUs (Intel Xeon).", "r²SCAN+rVV10 single point on a slab in our DFT code, with a search for lower electronic states, 2 runs (67 to 71 atoms): 130 to 226 s each on 16 vCPUs (AMD EPYC, Intel Xeon).", "optB88-vdW single point on a slab in our DFT code, with a search for lower electronic states, 2 runs (67 to 71 atoms): 45 to 51 s each on 16 vCPUs (AMD EPYC, Intel Xeon).", "RPBE single point on a slab in our DFT code, with a search for lower electronic states, 2 runs (67 to 71 atoms): 26 to 29 s each on 16 vCPUs (AMD EPYC).", "rev-vdW-DF2 force constants of an adsorbate by finite differences in our DFT code (71 atoms): 199 s on 16 vCPUs (AMD EPYC)."]}